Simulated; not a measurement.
{"formula": "Y2ScPd2", "space_group": "P4/mbm", "property": "Bader charges", "method": {"name": "r²SCAN, with Bader's analysis of the density", "program": "our DFT code", "known_error": "In our tests on over 100 crystals, our DFT code's and VASP's mean charges of an element differed by 0.01 e in the median, and by about 0.3 e at most, in perchlorates, where our DFT code's match a calculation with all the electrons."}, "notes": ["A Bader charge is not an oxidation state: in a salt it's usually smaller, and in an alloy it also counts how the atoms share the space.", "Our own script averages the atoms' charges, and gives any maximum of the density on a bond between two like atoms of a non-metal or metalloid to those atoms.", "Electrons between the atoms, as in an electride, count as an atom's unless the density has a maximum there."], "structure": {"cell": {"a": 7.487, "c": 4.06}, "sites": [["Y", "4g", 0.169, 0.669, 0], ["Sc", "2b", 0, 0, 0.5], ["Pd", "4h", 0.3655, 0.8655, 0.5]], "relaxed_in": "r²SCAN", "starting_structure": "a calculated one from the Open Quantum Materials Database"}, "values": {"mean_charges_e": {"Y": 1.57, "Sc": 0.92, "Pd": -2.03}, "mean_basin_volumes_Å3": {"Y": 16.9, "Sc": 18.6, "Pd": 30.7}}, "ground_state": {"method": "r²SCAN", "program": "our DFT code", "energy_above_hull_meV_per_atom": 33, "magnetic_order": "none"}, "run_times": {"this_property": ["Our DFT code, r²SCAN single point with Bader charges (10 atoms, 384 k-points): 29 s on 4 vCPUs (AMD EPYC)."]}}